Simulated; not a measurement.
{"formula": "C6H10NO5P", "space_group": "P-1", "property": "band gap", "method": {"name": "HSE06, without phonons or spin–orbit coupling, but for the values that name the coupling", "program": "dft", "known_error": "In our tests on crystals of molecules or rare-gas atoms, HSE06's gap was 2 to 4.6 eV narrower than our G₀W₀'s and 3.8 narrower than one measured band gap, though 0.3 above one edge of absorption."}, "notes": ["Coordinates of k are in the reciprocal axes of the conventional cell."], "structure": {"cell": {"a": 7.686, "b": 7.723, "c": 8.227, "alpha": 63.67, "beta": 68.36, "gamma": 69.42}, "sites": [["C", "2i", 0.0161, 0.3288, 0.2779], ["C", "2i", 0.13, 0.0921, 0.7411], ["C", "2i", 0.1471, 0.1319, 0.54], ["C", "2i", 0.157, 0.2271, 0.1703], ["C", "2i", 0.29, 0.0226, 0.4372], ["C", "2i", 0.2965, 0.0723, 0.2514], ["H", "2i", 0.0995, 0.5507, 0.7704], ["H", "2i", 0.081, 0.9537, 0.8297], ["H", "2i", 0.0947, 0.636, 0.4709], ["H", "2i", 0.1242, 0.7532, 0.1566], ["H", "2i", 0.1581, 0.2657, 0.0265], ["H", "2i", 0.2741, 0.0647, 0.7558], ["H", "2i", 0.3938, 0.9, 0.5051], ["H", "2i", 0.378, 0.3928, 0.6128], ["H", "2i", 0.4092, 0.9891, 0.1703], ["H", "2i", 0.3905, 0.6499, 0.9179], ["P", "2i", 0.4647, 0.556, 0.242], ["O", "2i", 0.0128, 0.2509, 0.7986], ["O", "2i", 0.3223, 0.4831, 0.4291], ["O", "2i", 0.3712, 0.6989, 0.0835], ["O", "2i", 0.4086, 0.3342, 0.74], ["O", "2i", 0.3886, 0.6272, 0.8057], ["N", "2i", 0.0163, 0.28, 0.4563]], "relaxed_in": "r²SCAN+rVV10", "starting_structure": "a measured one from the Crystallography Open Database"}, "values": {"band_gap_eV": 4.85, "gap_type": "indirect", "valence_top_at": "zone-boundary point k = (0, 0.5, 0.5)", "conduction_bottom_at": "zone-boundary point k = (0, 0, 0.5)", "least_direct_gap_eV": 4.95, "least_direct_gap_at": "zone-boundary point k = (0, 0, 0.5)", "band_gap_with_spin_orbit_eV": 4.85}, "ground_state": {"method": "r²SCAN+rVV10", "program": "dft", "energy_above_hull_meV_per_atom": 145, "band_gap_eV": 3.78, "magnetic_order": "none"}, "notes_on_the_results": {"notes": ["Spin–orbit coupling doesn't change the gap in r²SCAN on this structure, and so is taken not to change HSE06's.", "The remaining notes are on the crystal's structure and ground state.", "Its volume ends 7% smaller than in the measured structure from which it began. The calculation leaves out thermal and zero-point expansion."]}, "run_times": {"this_property": ["HSE06 single point with band energies (46 atoms, 3×3×3 k-mesh, bands at 9 k-points): 28 s on 16 vCPUs (AMD EPYC).", "r²SCAN single point, 2 runs (46 atoms): 5 s (3×3×3 k-mesh) and 14 s (120 k-points) on 16 vCPUs (AMD EPYC).", "r²SCAN single point with band energies, 3 runs (46 atoms, 3×3×3 k-mesh): from 9 s (bands at 38 k-points) to 22 s (bands at 125 k-points) on 16 vCPUs, summing to 42 s.", "r²SCAN+SOC single point with band energies (46 atoms, 3×3×3 k-mesh, with a search for the band edges over many further k-points): 22 s on 16 vCPUs (Intel Xeon).", "Together these used 30 vCPU-minutes.", "Of these, the runs added for a study of the band edges with spin–orbit coupling (methods run: r²SCAN, r²SCAN+SOC) used 22 vCPU-minutes.", "A calculation may also rest on runs that weren't added for it."]}}